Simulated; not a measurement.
{"formula": "Rb2Co3AcF12", "space_group": "R-3", "property": "magnetic ground state among collinear orders", "method": {"name": "r²SCAN+U (U = 2.3 eV on Co)", "program": "dft", "known_error": "On oxides and halides with a U in our tests, it told rightly whether a magnet has a net moment or is an antiferromagnet in 158 of 184, missed measured ordered moments by 0.3 μB on average, and gave an order to 10 of 11 that really have none."}, "notes": ["The moments are spins alone, and a site's is that within a sphere whose radius is about 0.4 of its atom's shortest bond.", "A label such as F2 counts that element's sites, in the structure's order.", "The values with spin–orbit coupling rest on a further run, with no atom moved and the spins started along c. All the others leave it out.", "With a U, an order of the d orbitals can distort a crystal far more than it really does."], "caution": "Some of these results are doubtful; see the notes after them.", "structure": {"cell": {"a": 7.578, "c": 16.781}, "sites": [["Rb", "6c", 0, 0, 0.3921], ["Co", "9d", 0.5, 0, 0.5], ["Ac", "3a", 0, 0, 0], ["F", "18f", 0.0317, 0.5122, 0.3845], ["F", "18f", 0.0879, 0.5456, 0.8088]], "relaxed_in": "r²SCAN+U (U = 2.3 eV on Co)", "starting_structure": "a calculated one from the Alexandria database"}, "values": {"magnetic_order": "ferromagnetic", "kind_of_order_is_decided_in_this_method": false, "net_moment_μB_per_formula_unit": 10.0, "magnetisation_T": 0.42, "site_moments_μB": {"Co": 2.83, "F2": 0.09, "F1": 0.06}, "spin_polarisation_at_fermi_level_percent": -100, "whole_band_gap_of_the_insulating_spin_eV": 5.76, "with_spin_orbit": {"sizes_of_spin_moments_μB": {"Co": 2.83}, "net_spin_moment_μB_per_formula_unit": 9.99}, "without_it_on_the_same_k_points": {"sizes_of_spin_moments_μB": {"Co": 2.83}, "net_spin_moment_μB_per_formula_unit": 10.0}, "list_of_orders": [{"order": "spins opposed in none of the Co–Co pairs at 3.79 Å, all at 6.01 Å and none at 6.56 Å", "energy_meV_per_magnetic_atom": -0.1}, {"order": "parallel spins", "energy_meV_per_magnetic_atom": 0}, {"order": "spins opposed in 2/3 of the Co–Co pairs at 3.79 Å, 2/3 at 6.01 Å and 2/3 at 6.56 Å", "energy_meV_per_magnetic_atom": 5.0}, {"order": "spins opposed in 2/3 of the Co–Co pairs at 3.79 Å, 1/3 at 6.01 Å and 1/3 at 6.56 Å", "energy_meV_per_magnetic_atom": 5.4}]}, "ground_state": {"method": "r²SCAN+U", "program": "dft", "energy_above_hull_meV_per_atom": 54}, "notes_on_the_results": {"notes": ["By their coarse meshes of k-points, the list's energies can be several meV off.", "The polarisation is averaged over about 0.1 eV, and is negative since it favours the minority spin.", "The crystal's structure is within 0.1 Å of space group R-3m.", "The crystal's relaxation began in space group R-3m with 18 atoms in the primitive cell, and didn't keep that symmetry.", "The magnetic order is undecided, since the lowest states are too close to rank with confidence. One of them has opposed spins and no net moment, and the values are for another. The pairs that F bridges at over 140° are Co–F–Co at 3.79 Å (142°).", "No state is clearly lower than this one, of those found from six collinear starts. The list's distances and energies, per Co, are from rougher runs with fewer k-points, on the structure relaxed from parallel spins. With the full k-points, and relaxed only where that promised a gain, the best other state lies 0.1 meV per Co lower. That is so slight that parallel spins are shown by convention. The list leaves out further states, from +6.0 up.", "The electrons with a U may settle in several states, and this is the lowest that a search found in this cell. The orbitals with a U have less symmetry than the starting structure, and the atoms were free to follow.", "The ground state's Fermi level lies about 0.2 eV above a gap of about 0.7 eV, with 2 electrons between them for every 18 atoms, and about 0.2 eV below a gap of about 2.6 eV, with 1 hole between them for every 18 atoms. It is a half-metal, with its gap in the majority spin.", "The crystal comes out as a metal with its U, which suits insulators: a U favours moments, and an order of charges or orbitals that would open a gap can be missed."]}}